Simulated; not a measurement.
{"material": "AlN with B on 25% of the cation sites, with the dopants filling adjacent basal planes in turn, stress-free", "series": ["AlN with 12 B on cation sites, in a cell of 48 formula units, stress-free: the dopants' arrangement changes", "AlN with 12 X on cation sites, in a cell of 48 formula units, with the dopants filling adjacent basal planes in turn, stress-free: the element X changes", "AlN with n B on cation sites, in a cell of 48 formula units, with the dopants filling adjacent basal planes in turn, stress-free: the number n changes"], "method": "Plane-wave PAW DFT in our DFT code, with static nuclei, in a neutral periodic cell of 48 formula units, Al36B12N48. Structures were searched with the learned potential PET-MAD, which also proposed the steps, and relaxed on r²SCAN+rVV10's forces at the k-point (¼, ¼, ¼). Values in r²SCAN, PBEsol and LDA are each relaxed again in that functional, on its own lattice, and HSE06's are single points on the r²SCAN+rVV10 structures. Energies, gaps and charges are taken on four k-points that include Γ, after a search for lower electronic states, which also tries spin in the main method, and in the others if the gap is narrow. A gap is between the last filled and the first empty level there, a defect's included. The smooth cutoff is centred at 570 eV, or 510 eV in HSE06. The cell's size and c/a are free, and it keeps its hexagonal or cubic shape. Coordinations are Hoppe's effective ones, with their weighted bond lengths. The layered structure is the wurtzite's own cell, relaxed with each column's mean buckling held at zero, so it needn't be a minimum. Rock salt and zinc blende have a quasi-random arrangement of their own. Two cells' levels are lined up by the mean electrostatic potential at their N atoms. There is no vibrational, surface or interface energy.", "known_errors": ["The checks against measurements give mean differences, for r²SCAN+rVV10 unless another method is named. Our marks were set beforehand. A value's is in brackets, and changes between compositions or stresses have to be within 50% of their size, with 80% going the right way.", "The lattice constant a, against AlScN and GaScN films: 0.8% off on 13 values (mark 1%); the changes are 31% off; 9 of 9 go the right way. This met our marks.", "The ratio c/a, against AlScN, AlBN, GaScN and ZnMgO films: 0.9% off on 20 values (mark 1.5%); the changes are 33% off; 12 of 12 go the right way. This met our marks.", "The HSE06 gap, against AlScN, AlBN, AlYN and ZnMgO films: 12% off on 13 values (mark 10%); the changes are 39% off; 7 of 8 go the right way. This missed our marks.", "The dopant's share past which rock salt is lower than wurtzite, against where it first appears in films: 33% off on 4 values (mark 25%). This missed our marks. It's 49% against 35 to 40% in AlScN, 37% against 58% in ZnMgO, and 19% against 30% in AlCrN.", "Other dopants weren't checked, nor the effects of vacancies or strain.", "VASP's r²SCAN+rVV10 differs by 1% on 7 energies (of 339 meV per formula unit on average).", "In undoped crystals, on 33 energies (of 350 meV per formula unit on average), the differences from the RPA are 3% for r²SCAN+rVV10, 5% for r²SCAN, 9% for PBEsol, 6% for LDA and 4% for HSE06.", "A doped cell's stress-free phases are searched twice, the second time harder. So a lower form may remain.", "Another quasi-random arrangement of the dopants changed 36 energies between phases by 5% on average, and 27 meV per formula unit at most."], "energy_over_the_wurtzite_phase_meV_per_formula_unit": {"layered hexagonal (held flat)": {"r²SCAN+rVV10": 558.5, "r²SCAN": 565.5, "PBEsol": 503.7, "LDA": 509.1, "HSE06": 561.9, "methods_agree_on_the_sign": "yes"}, "zinc blende": {"r²SCAN+rVV10": 108.0, "r²SCAN": 120.5, "PBEsol": 76.0, "LDA": 64.4, "HSE06": 112.7, "methods_agree_on_the_sign": "yes"}}, "lowest_of_these": {"r²SCAN+rVV10": "wurtzite", "r²SCAN": "wurtzite", "PBEsol": "wurtzite", "LDA": "wurtzite", "HSE06": "wurtzite"}, "changes": {"from": "AlN with B on 25% of the cation sites, stress-free", "the wurtzite phase's own energy, in meV per formula unit": {"r²SCAN+rVV10": -64.1, "r²SCAN": -75.8, "PBEsol": -34.7, "LDA": -24.0, "HSE06": -64.2, "methods_agree_on_the_sign": "yes"}, "the layered hexagonal (held flat) phase's energy over the wurtzite phase's, in meV per formula unit": {"r²SCAN+rVV10": 267.4, "r²SCAN": 277.7, "PBEsol": 223.1, "LDA": 218.2, "HSE06": 268.1, "methods_agree_on_the_sign": "yes"}, "the zinc blende phase's energy over the wurtzite phase's, in meV per formula unit": {"r²SCAN+rVV10": 64.2, "r²SCAN": 75.9, "PBEsol": 34.7, "LDA": 24.0, "HSE06": 64.2, "methods_agree_on_the_sign": "yes"}, "the wurtzite phase's gap, in eV": {"r²SCAN+rVV10": -0.53, "r²SCAN": -0.53, "PBEsol": -0.51, "LDA": -0.56, "HSE06": -0.45, "methods_agree_on_the_sign": "yes"}, "the wurtzite phase's last filled and first empty levels, in eV": {"HSE06": [0.01, -0.44]}}, "phases": {"wurtzite": {"search": "PET-MAD relaxed 51 starts, of which 51 kept this phase, and r²SCAN+rVV10 refined 3.", "r²SCAN+rVV10": {"a_A": 3.091, "c_A": 4.723, "c_over_a": 1.528, "mean_u": 0.3713, "least_and_most_buckling_of_a_column_A": [0.49, 0.73], "volume_per_cation_site_A3": 19.54, "by_element": {"B": {"coordination": 3.0, "bond_A": 1.479, "bader_charge_e": 2.28}, "Al": {"coordination": 4.0, "bond_A": 1.887, "bader_charge_e": 2.5}, "N": {"coordination": 3.1, "bond_A": 1.724, "bader_charge_e": -2.45}}}, "r²SCAN": {"a_A": 3.096, "c_A": 4.727}, "PBEsol": {"a_A": 3.1, "c_A": 4.732}, "LDA": {"a_A": 3.074, "c_A": 4.699}, "gap_eV": {"r²SCAN+rVV10": 3.91, "r²SCAN": 3.92, "PBEsol": 3.27, "LDA": 3.26, "HSE06": 4.74}}, "layered hexagonal (held flat)": {"r²SCAN+rVV10": {"a_A": 3.268, "c_A": 4.073, "c_over_a": 1.246, "mean_u": 0.5, "least_and_most_buckling_of_a_column_A": [0.0, 0.0], "volume_per_cation_site_A3": 18.84, "by_element": {"B": {"coordination": 2.7, "bond_A": 1.485, "bader_charge_e": 2.21}, "Al": {"coordination": 4.4, "bond_A": 1.919, "bader_charge_e": 2.52}, "N": {"coordination": 3.5, "bond_A": 1.78, "bader_charge_e": -2.44}}}, "r²SCAN": {"a_A": 3.269, "c_A": 4.096}, "PBEsol": {"a_A": 3.286, "c_A": 4.041}, "LDA": {"a_A": 3.27, "c_A": 3.961}, "gap_eV": {"r²SCAN+rVV10": 3.47, "r²SCAN": 3.51, "PBEsol": 2.93, "LDA": 3.03, "HSE06": 4.25}, "last_filled_and_first_empty_levels'_shifts_from_the_wurtzite_phase_eV": {"HSE06": [0.36, -0.13]}}, "rock salt": {"search": "PET-MAD relaxed 27 starts, of which 0 kept this phase, and r²SCAN+rVV10 refined 2.", "not_found": "In r²SCAN+rVV10 it distorted past our own limit of 0.40 Å rms. It ended 0.40 Å rms from that lattice's sites. That end lies at +615.4 meV per formula unit from the wurtzite phase."}, "zinc blende": {"search": "PET-MAD relaxed 51 starts, of which 51 kept this phase, and r²SCAN+rVV10 refined 2.", "r²SCAN+rVV10": {"a_A": 4.187, "volume_per_cation_site_A3": 18.35, "by_element": {"Al": {"coordination": 4.0, "bond_A": 1.869, "bader_charge_e": 2.49}, "B": {"coordination": 3.9, "bond_A": 1.646, "bader_charge_e": 2.18}, "N": {"coordination": 3.6, "bond_A": 1.783, "bader_charge_e": -2.41}}}, "r²SCAN": {"a_A": 4.195}, "PBEsol": {"a_A": 4.192}, "LDA": {"a_A": 4.16}, "gap_eV": {"r²SCAN+rVV10": 3.66, "r²SCAN": 3.42, "PBEsol": 2.99, "LDA": 3.05, "HSE06": 4.32}, "last_filled_and_first_empty_levels'_shifts_from_the_wurtzite_phase_eV": {"HSE06": [-0.61, -1.02]}}}, "r²SCAN+rVV10_structure_of_the_wurtzite_phase": {"cell_A": [[9.273, 0.0, 0.0], [0.0, 10.707, 0.0], [0.0, 0.0, 9.447]], "fractional_positions": {"B": "0.0550 0.0354 0.0170; 0.2337 0.2849 0.0175; 0.9450 0.5354 0.0170; 0.1510 0.6865 0.0166; 0.3179 0.9523 0.0152; 0.4853 0.2802 0.0144; 0.2818 0.5099 0.0161; 0.5146 0.7801 0.0143; 0.7181 0.0099 0.0161; 0.8490 0.1865 0.0166; 0.6822 0.4523 0.0152; 0.7661 0.7849 0.0175", "Al": "0.0144 0.1708 0.2317; 0.1589 0.4215 0.2309; 0.0013 0.9997 0.4949; 0.1708 0.2499 0.4959; 0.0005 0.1653 0.7589; 0.1721 0.4158 0.7592; 0.9856 0.6708 0.2317; 0.1681 0.9093 0.2312; 0.9987 0.4997 0.4949; 0.1648 0.7499 0.4978; 0.9995 0.6653 0.7588; 0.1666 0.9241 0.7583; 0.3395 0.1614 0.2221; 0.4947 0.4183 0.2333; 0.3346 0.0011 0.4936; 0.5025 0.2483 0.4923; 0.3392 0.1716 0.7624; 0.5091 0.4122 0.7570; 0.3312 0.6686 0.2267; 0.5054 0.9183 0.2333; 0.3331 0.5003 0.4951; 0.4975 0.7483 0.4922; 0.3272 0.6629 0.7621; 0.4909 0.9122 0.7569; 0.6688 0.1686 0.2267; 0.8320 0.4093 0.2312; 0.6669 0.0003 0.4951; 0.8353 0.2498 0.4978; 0.6728 0.1629 0.7621; 0.8334 0.4240 0.7583; 0.6605 0.6614 0.2221; 0.8411 0.9215 0.2309; 0.6654 0.5011 0.4936; 0.8293 0.7499 0.4959; 0.6608 0.6716 0.7624; 0.8279 0.9158 0.7592", "N": "0.0130 0.0041 0.1688; 0.1797 0.2566 0.1641; 0.0040 0.1678 0.4301; 0.1647 0.4172 0.4292; 0.9953 0.9992 0.6929; 0.1682 0.2486 0.6958; 0.9874 0.1447 0.9561; 0.2036 0.4076 0.9560; 0.9870 0.5041 0.1688; 0.1568 0.7423 0.1625; 0.9960 0.6678 0.4301; 0.1676 0.9145 0.4294; 0.0047 0.4992 0.6928; 0.1644 0.7541 0.6980; 0.0126 0.6447 0.9561; 0.1762 0.9668 0.9513; 0.3350 0.9915 0.1677; 0.5044 0.2538 0.1699; 0.3355 0.1657 0.4237; 0.4985 0.4168 0.4301; 0.3330 0.0055 0.6912; 0.5075 0.2464 0.6899; 0.3559 0.2152 0.9559; 0.5600 0.3849 0.9487; 0.3280 0.5011 0.1692; 0.4956 0.7537 0.1699; 0.3296 0.6667 0.4269; 0.5015 0.9168 0.4301; 0.3390 0.4969 0.6934; 0.4926 0.7464 0.6899; 0.2850 0.6369 0.9552; 0.4399 0.8848 0.9487; 0.6720 0.0011 0.1692; 0.8431 0.2423 0.1625; 0.6704 0.1667 0.4268; 0.8325 0.4145 0.4294; 0.6610 0.9969 0.6934; 0.8357 0.2541 0.6980; 0.7150 0.1369 0.9552; 0.8239 0.4667 0.9513; 0.6650 0.4915 0.1677; 0.8203 0.7567 0.1641; 0.6646 0.6657 0.4237; 0.8354 0.9172 0.4292; 0.6670 0.5055 0.6912; 0.8318 0.7486 0.6957; 0.6441 0.7152 0.9559; 0.7962 0.9076 0.9559"}}, "run_times": ["one phase's search with PET-MAD, and its r²SCAN+rVV10 relaxations in our DFT code, 4 runs (96 atoms): 146 to 272 s each on 8 vCPUs (AMD EPYC).", "one phase's search with PET-MAD, and its r²SCAN+rVV10 relaxations in our DFT code, 2 runs (96 atoms): 203 to 329 s each on 4 vCPUs (AMD EPYC).", "one route's r²SCAN+rVV10 relaxations and elastic bands in our DFT code, with starts and steps from PET-MAD (96 atoms): 1,626 s on 8 vCPUs (Intel Xeon).", "r²SCAN+rVV10 single points in our DFT code, with a search for lower electronic states and Bader charges (96 atoms): 293 s on 8 vCPUs (Intel Xeon).", "the phases, bands and saddle relaxed again in r²SCAN, in our DFT code, with steps from PET-MAD (96 atoms): 322 s on 8 vCPUs (Intel Xeon).", "r²SCAN single points in our DFT code, with a search for lower electronic states (96 atoms): 71 s on 8 vCPUs (Intel Xeon).", "the phases, bands and saddle relaxed again in PBEsol, in our DFT code, with steps from PET-MAD (96 atoms): 620 s on 8 vCPUs (Intel Xeon).", "PBEsol single points in our DFT code, with a search for lower electronic states (96 atoms): 41 s on 8 vCPUs (Intel Xeon).", "the phases, bands and saddle relaxed again in LDA, in our DFT code, with steps from PET-MAD (96 atoms): 420 s on 8 vCPUs (Intel Xeon).", "LDA single points in our DFT code, with a search for lower electronic states (96 atoms): 36 s on 8 vCPUs (Intel Xeon).", "HSE06 single points in our DFT code, with a search for lower electronic states (96 atoms): 452 s on 16 vCPUs (AMD EPYC)."]}